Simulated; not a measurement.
{"formula": "VRuSb", "space_group": "F-43m", "property": "point defect", "of": {"defect": "Te on Sb's site"}, "method": {"name": "r²SCAN supercell at one k-point, searched from several starting structures in PBEsol, corrected for its size, and set against HSE06's band edges", "program": "VASP 6.6.1, with our DFT code for the band edges and the permittivity, and pydefect 0.10.1 for the correction"}, "notes": ["Charges from +1 to −1 were calculated, in a supercell of 48 atoms whose images lie 10.4 Å apart. There, at one mean-value k-point, away from Γ, VASP relaxed eleven defect structures with PBEsol, and then, with r²SCAN, the best at each charge that the defect held. A relaxation stops, often at its first step in the second functional, once it is predicted to gain under 4 meV more in the first or 8 meV in the second, and that gain is counted. One that runs out of steps may have up to 50 meV left. The size correction (after Kumagai and Oba) uses a static permittivity of 49.", "Only the nearest neighbours are listed, so longer bonds may be left out."], "caution": "Some of these results are doubtful; see the notes after them.", "structure": {"cell": {"a": 6.007}, "sites": [["V", "4a", 0, 0, 0], ["Ru", "4c", 0.25, 0.25, 0.25], ["Sb", "4b", 0.5, 0.5, 0.5]], "relaxed_in": "r²SCAN", "starting_structure": "a calculated one from the Materials Project"}, "values": {"host_band_gap_eV": 1.16, "stable_charges": [1, 0], "transition_levels": [{"charges": "+1/0", "above_valence_band_eV": 1.16, "below_conduction_band_eV": 0.0, "kind": "shallow donor"}], "formation_energy_with_fermi_level_at_valence_band_top_eV": {"+1": 0.01, "0": 1.17}, "formation_energy_with_fermi_level_in_mid_gap_eV": 0.59, "growth_for_these_energies": {"favours_the_defect": "most", "chemical_potentials_from_elements_at_0_K_eV": {"Te": -0.84, "Sb": -0.3}, "in_equilibrium_with": ["the phases into which the crystal would decompose, in its place", "solid RuSb₂ from the Materials Project", "solid V₂Ru from OQMD", "solid V₅Ru₃ from Alexandria", "solid VTe from the Materials Project"]}}, "ground_state": {"method": "r²SCAN", "program": "our DFT code", "energy_above_hull_meV_per_atom": 14, "magnetic_order": "none"}, "notes_on_the_results": {"notes": ["Aligned by the mean electrostatic potential, HSE06's valence-band top lies 0.28 eV below r²SCAN's, and its conduction-band bottom 0.45 eV above r²SCAN's, whose gap is 0.44 eV with the supercell's settings. These values leave out spin–orbit coupling, which narrows the ground state's gap by 0.03 eV. Unless it is said below, a deep level stays put while those edges move, so its depth changes by that edge's shift.", "The level (+1/0) is shallow: no deeper state of its electron was found by a search that began in PBEsol, and a hydrogen-like model with a calculated band mass of 0.8 free-electron masses binds it by under 0.01 eV.", "At a charge of +1, it has 4 Ru at 2.58 Å and 6 V at 3.02 Å, where Sb had 4 Ru at 2.60 Å and 6 V at 3.00 Å.", "These energies put the crystal 14 meV per atom above its competing phases of other formulas, which is within the functional's error, so it is taken as level with them, which narrows the chemical potentials' range or fixes them.", "This method can miss carriers that trap themselves on low-spin Co in its oxides, so it may miss one on Ru here, and a shallow level may in truth be deep. At a charge of −1 the extra electrons spread widely from each of the search's usual starting structures that settled in PBEsol, whose conduction band lies too low. So four distorted starting structures were relaxed again at a k-point where that band lies 0.35 eV higher. None gave a settled structure with those electrons localised in the gap. A DX centre isn't ruled out.", "The remaining notes are on the crystal's structure and ground state.", "In r²SCAN, a gap as narrow as this crystal's is often half the real one, or less."], "on_the_method": {"known_error": "Twenty donors' levels were 0.15 eV from measured ones on average, but the seven deeper than 0.1 eV were 0.4 off and the worst 1.4; formation energies were 0.5 eV off for Schottky and Frenkel pairs, nearly all in halides, and a like calculation of neutral oxygen vacancies was 0.8 eV off."}}, "run_times": {"this_property": ["Our DFT code, r²SCAN single point (3 atoms, 6×6×6 k-mesh): 3 s on 4 vCPUs (AMD EPYC).", "Our DFT code, HSE06 single point with band energies (3 atoms, 7×7×7 k-mesh, bands at 7 k-points): 32 s on 16 vCPUs (AMD EPYC).", "Our DFT code, r²SCAN single point with band energies (3 atoms, 7×7×7 k-mesh, bands at 4 k-points): 3 s on 4 vCPUs (AMD EPYC).", "Our DFT code, r²SCAN DFPT Γ-point phonons, permittivity and Born charges with their ground state (3 atoms, 432 k-points, further k-points of its own for the field's response): 19 s on 4 vCPUs (AMD EPYC).", "pydefect, finite-size charge corrections, 9 runs: 2 to 3 s each on 4 vCPUs (AMD EPYC), summing to 19 s.", "Its runs, timed or not, include those on the perfect crystal, and any on an element, but not those behind its hull of competing phases."]}}